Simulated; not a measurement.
{"formula": "Ag3NbSe2S2", "space_group": "Cmm2", "property": "point defect", "of": {"defect": "S vacancy"}, "method": {"name": "r²SCAN+rVV10 supercell at one k-point, searched from several starting structures in PBEsol, corrected for its size, and set against HSE06's band edges", "program": "VASP 6.6.1, with our DFT code for the band edges and the permittivity, and pydefect 0.10.1 for the correction", "known_error": "Seven anion vacancies' levels were 0.6 eV from measured ones on average; formation energies were 0.5 eV off for Schottky and Frenkel pairs, nearly all in halides, and a like calculation of neutral oxygen vacancies was 0.8 eV off."}, "notes": ["Charges from +2 to −2 were calculated, in a supercell of 48 atoms whose images lie 10.7 Å apart. There, at one mean-value k-point, away from Γ, VASP relaxed eleven defect structures with PBEsol, and then, with r²SCAN+rVV10, the best at each charge that the defect held. A relaxation stops, often at its first step in the second functional, once it is predicted to gain under 4 meV more in the first or 8 meV in the second, and that gain is counted. One that runs out of steps may have up to 50 meV left. The size correction (after Kumagai and Oba) uses a static permittivity of 5.5 to 5.7 by axis.", "The remaining notes are on the crystal's structure and ground state.", "r²SCAN+rVV10 puts Cu's and Ag's filled d levels too high, so such a compound's gap is typically 0.6 to 1.1 eV too narrow, and can close."], "caution": "Some of these results are doubtful; see the notes after them.", "structure": {"cell": {"a": 8.347, "b": 8.773, "c": 6.051}, "sites": [["Ag", "2a", 0, 0, 0], ["Ag", "4c", 0.25, 0.25, 0.4981], ["Nb", "2a", 0, 0, 0.4995], ["Se", "4d", 0.2452, 0, 0.7348], ["S", "4e", 0, 0.2163, 0.2748]], "relaxed_in": "r²SCAN+rVV10", "starting_structure": "a calculated one from the Open Quantum Materials Database"}, "values": {"host_band_gap_eV": 2.28, "stable_charges": [0, -1], "transition_levels": [{"charges": "0/-1", "above_valence_band_eV": 2.04, "below_conduction_band_eV": 0.24}], "formation_energy_with_fermi_level_at_valence_band_top_eV": {"+1": 2.51, "0": 2.05, "-1": 4.09}, "formation_energy_with_fermi_level_in_mid_gap_eV": 2.05, "growth_for_these_energies": {"favours_the_defect": "most", "chemical_potentials_from_elements_at_0_K_eV": {"S": -0.32}, "in_equilibrium_with": ["the phases into which the crystal would decompose, in its place", "solid AgSe₂ (structure by analogy)", "solid Ag₂Se from the Materials Project", "solid AgNb₃S₆ (structure by analogy)", "solid NbSe₃ from the Materials Project"]}, "opposite_growth": {"chemical_potentials_from_elements_at_0_K_eV": {"S": -0.2}, "in_equilibrium_with": ["the phases into which the crystal would decompose, in its place", "solid AgSe₂ (structure by analogy)", "solid Ag₂Se from the Materials Project", "solid AgNb₃S₆ (structure by analogy)", "solid AgNbS₃ (structure by analogy)"], "adds_to_formation_energy_eV": 0.12}, "unpaired_electrons": {"0": 0, "-1": 1}, "capture_of_a_carrier": {"charge_before": -1, "captures": "hole", "zero_phonon_line_eV": 2.04, "relaxation_energy_eV": 0.14, "mean_phonon_energy_meV": 25, "huang_rhys_factor": null, "classical_barrier_to_nonradiative_capture_eV": 6.57, "emission_peak_if_radiative_eV": 1.9, "emission_width_at_300_K_eV": 0.21}}, "ground_state": {"method": "r²SCAN+rVV10", "program": "our DFT code", "energy_above_hull_meV_per_atom": 60, "magnetic_order": "none"}, "notes_on_the_results": {"notes": ["Aligned by the mean electrostatic potential, HSE06's valence-band top lies 0.34 eV below r²SCAN+rVV10's, and its conduction-band bottom 0.30 eV above r²SCAN+rVV10's, whose gap is 1.64 eV with the supercell's settings. Unless it is said below, a deep level stays put while those edges move, so its depth changes by that edge's shift.", "No positive state was found to be stable in the gap (though the crossing (+1/0) lies only 0.46 eV inside the valence band).", "At a charge of 0, one Ag atom nearby moves 1.0 Å towards the site, and then has 2 Se at 2.76 Å, 1 S at 2.81 Å, 2 Nb at 2.86 to 3.36 Å and 2 Ag at 2.87 Å, while 2 other Ag atoms move 0.9 Å towards the site. At a charge of −1, with one unpaired electron and 57% of the atoms' spin on one Nb, its nearest Nb (at first 2.33 Å away) moves about 0.1 Å outwards, and its 3 nearest Ag (at first 2.51 Å away) move about 0.8 Å inwards.", "These energies put the crystal 60 meV per atom above its competing phases of other formulas, so it is taken as level with them, which narrows the chemical potentials' range or fixes them.", "At a charge of −1 the defect can capture a hole from the valence-band top, which frees 2.04 eV. The atoms then move, by 4.3 amu^½ Å in mass-weighted distance, and give 0.14 eV to phonons, so the emission peaks at 1.90 eV. Of that relaxation, 0.02 eV is the correction for the cell's size, mostly for the ions' polarisation beyond it. The motion and its forces are only those within the cell. By the forces that set off that motion, the phonons' mean energy is 25 meV, and so the Huang–Rhys factor is 5.6. That makes the band 0.14 eV wide at half its height in the cold, and 0.21 eV at 300 K. The two states' parabolas cross 6.6 eV up, which is the classical barrier to capture without light. Any error in HSE06's gap passes into these energies. Stiff modes rule the phonons' mean energy, and far softer ones the atoms' motion, so that Huang–Rhys factor can't be trusted. In our tests in GaN, this method's emission peaks were 0.15 to 0.9 eV too low.", "These numbers aren't settled, and are only for information. With the Fermi level at the valence-band top, the formation energy came out at 6.71 eV at a charge of −2.", "No growth is in equilibrium with so unstable a crystal. Its own atoms' chemical potentials are on average 0.06 eV higher than those that are used, and one element's may be many times that, which would shift the formation energies, but not the levels.", "The level (0/−1) lies inside r²SCAN's own conduction band, and would leave the gap if it moved with that edge to HSE06's. Only the nearest neighbours are listed, so longer bonds may be left out."]}, "run_times": {"this_property": ["Our DFT code, r²SCAN single point, 2 runs (8 atoms): 8 s (48 k-points) and 15 s (180 k-points) on 4 vCPUs (AMD EPYC).", "Our DFT code, r²SCAN single point with band energies, 3 runs (8 atoms, 48 k-points): from 15 s (bands at 7 k-points) to 20 s (bands at 70 k-points) on 4 vCPUs (AMD EPYC), summing to 52 s.", "Our DFT code, HSE06 single point with band energies (8 atoms, 54 k-points, bands at 4 k-points): 70 s on 16 vCPUs (AMD EPYC).", "Our DFT code, r²SCAN single point with band energies (8 atoms, 108 k-points, bands at 4 k-points): 11 s on 4 vCPUs (AMD EPYC).", "Our DFT code, r²SCAN DFPT Γ-point phonons, permittivity and Born charges with their ground state (8 atoms, 105 k-points, further k-points of its own for the field's response): 35 s on 16 vCPUs (AMD EPYC).", "pydefect, finite-size charge corrections, 14 runs: 2 to 3 s each on 4 vCPUs (AMD EPYC), summing to 29 s.", "Its runs, timed or not, include those on the perfect crystal, and any on an element, but not those behind its hull of competing phases."]}}